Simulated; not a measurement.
{"formula": "Eu2BN2I", "space_group": "P2_1/m", "property": "refractive index and optical absorption", "method": {"name": "r²SCAN by independent particles, moved to HSE06's gap, without excitons, local fields, phonons or spin–orbit coupling", "program": "dft", "known_error": "In our test on PbTe, whose gap spin–orbit coupling nearly closes, this method falsely made it a solar cell of 28% efficiency."}, "notes": ["Spin–orbit coupling, which is left out, may change the gap and this spectrum.", "The onsets share the error of HSE06's gap. In our tests on three rock-salt chalcogenides of divalent europium, HSE06's gap was 1 to 1.5 eV narrower than the measured one, and we have no test on its other compounds.", "The remaining notes are on the crystal's structure and ground state.", "r²SCAN can make the volume of a compound of divalent Eu 5% too small.", "r²SCAN puts europium's filled 4f states too high, so the real gap may be much wider than r²SCAN's.", "The ground state's two gaps alone don't show whether spin–orbit coupling has inverted the bands.", "With spin–orbit coupling a gap in r²SCAN is usually too narrow, unless the bands are inverted, so it needn't be nearer the real one than the gap without.", "r²SCAN can choose the wrong magnetic order, or give one to a crystal that really has none."], "caution": "Some of these results are doubtful; see the notes after them.", "values": {"refractive_index_at_long_wavelengths": 2.2, "electronic_permittivity": 4.85, "refractive_index_at_589_nm": 2.51, "refractive_index_at_589_nm_by_polarisation": {"along b": 2.47, "at 39° from c": 2.5, "at 37° from a": 2.55}, "birefringence_at_long_wavelengths": 0.056, "birefringence_at_589_nm": 0.081, "abbe_number": null, "onset_of_direct_absorption_at_1_per_μm_eV": 2.35, "onset_above_band_gap_eV": 0.43, "onset_of_direct_absorption_at_10_per_μm_eV": 2.5, "direct_absorption_at_589_nm_per_μm": 0.35, "efficiency_of_an_ideal_solar_cell_0.5_μm_thick_by_direct_absorption_percent": 15.3}, "structure": {"cell": {"a": 10.22, "b": 4.117, "c": 13.045, "beta": 91.71}, "sites": [["Eu", "2e", 0.0782, 0.25, 0.4029], ["Eu", "2e", 0.1953, 0.25, 0.8858], ["Eu", "2e", 0.6015, 0.25, 0.3258], ["Eu", "2e", 0.6551, 0.25, 0.8659], ["B", "2e", 0.1619, 0.25, 0.648], ["B", "2e", 0.5801, 0.25, 0.102], ["N", "2e", 0.0524, 0.25, 0.5892], ["N", "2e", 0.2712, 0.25, 0.7081], ["N", "2e", 0.4743, 0.25, 0.1604], ["N", "2e", 0.6927, 0.25, 0.0516], ["I", "2e", 0.076, 0.25, 0.1417], ["I", "2e", 0.6527, 0.25, 0.5951]], "relaxed_in": "r²SCAN", "starting_structure": "a calculated one from the Materials Project"}, "ground_state": {"method": "r²SCAN", "program": "dft", "energy_above_hull_meV_per_atom": 0, "magnetic_order": "ferromagnetic"}, "notes_on_the_results": {"notes": ["Spin–orbit coupling takes much of r²SCAN's gap, so this spectrum, which lacks it, may be far from the real one.", "Every transition is moved up by 1.55 eV, which makes the least direct gap 1.97 eV, as in HSE06. The band gap in HSE06 is 1.91 eV, and without phonons nothing is absorbed between the two.", "The transition across r²SCAN's least direct gap, at Γ, is forbidden or nearly so: its Kane energy 2|p|²/m is under 0.01 eV. No transition at that point up to 3.0 eV higher has a mean Kane energy of 1 eV.", "Direct absorption that is under 1 per μm, but can still matter in a thick piece, begins at the least direct gap of 1.97 eV.", "Some polarisation reaches 1 per μm at 2.21 eV, and at 2.37 eV all of them do, a spread of 0.16 eV. The first polarisation lies along b and the last at 36° from a, 90° apart.", "Up to 9 eV, the mean ε₂, smoothed by 0.1 eV, has a peak of 4.7 at 3.0 eV.", "Light of 589 nm lies above the direct gap, so the index there is the real part of a complex one, which we haven't tested and which can change fast with the wavelength. The mean index rises by 0.5206 from 656 to 486 nm, for an Abbe number of 2.9, which doesn't count, since the crystal absorbs at or near those wavelengths.", "Sunlight (AM1.5G) offers 16.6 mA/cm² above the band gap of 1.91 eV, of which a film 500 nm thick on a mirror, with no reflection at its front, absorbs 10.4 by direct transitions. With only the radiative loss of a perfect absorber with that gap, a film's efficiency would be 15.3%. That is as uncertain as the absorption near the edge.", "The shift exceeds the gap that it corrects, so the strength of the absorption near the edge is uncertain. Where that absorption is strong, the index is uncertain too, even at long wavelengths. In a magnet one shift for all transitions is crude, and those within an ion's own shell, which colour many such crystals, are missing. If p, d or f levels of I form a band edge, spin–orbit coupling mixes them, which can brighten a weak or forbidden transition, though not one that parity forbids, and can shrink the spread between polarisations. r²SCAN misplaces the f levels of Eu, so the transitions from or to them are unreliable."]}, "run_times": {"this_property": ["HSE06 single point with band energies (24 atoms, 12 k-points, bands at 7 k-points, spin-polarised): 2.7 min on 16 vCPUs (AMD EPYC).", "r²SCAN single point with independent-particle optics, 2 runs (24 atoms, 80 k-points, spin-polarised): 2.1 min (1 k-point for the optics, 126 empty bands) and 35 min (198 empty bands, k·p interpolation between the k-points) on 16 vCPUs (AMD EPYC).", "Together these used 11 vCPU-hours."]}}